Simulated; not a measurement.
{"formula": "Sr3AuZn", "space_group": "Pmmn", "property": "orbital make-up of the electronic states", "method": {"name": "r²SCAN, with Löwdin's projections of the states", "program": "our DFT code", "known_error": "In our tests on 61 crystals, our DFT code and VASP agreed within 0.05 eV on a centre and 1 point on a share nine times in ten, but another choice of orbitals often changes a share by 10 to 60% of itself, and typically moves a centre by 0.1 eV, or by 0.3 for an early metal's d and 0.7 for a metal's p."}, "notes": ["Our DFT code projects the states on free atoms' orbitals, made orthogonal by Löwdin's method, and our own script averages over energy, so counts and shares are approximate.", "A shell's centre is the mean energy of the middle 80% of its filled states, over all its element's atoms, and its marks are the means around their 10% and 90% points. Its count includes its share of the bonds, so a formally empty shell has one too.", "In our tests against measurement (in arXiv:1505.05245 and arXiv:2007.11150), r²SCAN put the d states of Zn and Cd 1.6 to 3.2 eV too high.", "Energies are from the Fermi level, and states are counted down to −12 eV, or −17 for Zn 3d. A shell may have gaps between its marks, so its centre is a mean and needn't be a level. Weight in a distant band can pull a mark far out, and the centre too.", "Densities of states are of both spins, and are converged to about 5%, except beside narrow peaks and in dips. Those at the Fermi level are averaged over about 0.1 eV, so beside a steep edge they take in its tail.", "The rest of the states lies in shells that aren't named, such as most elements' outer s, or in no orbital, as between the atoms. Most metals' empty p shells aren't projected on, so their neighbours' counts and shares take in part of that weight.", "The empty d shell of Sr is projected on for the shares, and not for the counts.", "The d shell of Sr is wide enough to take in part of the neighbours' states, so its weight at the Fermi level can be too high.", "These states are calculated without spin–orbit coupling, which would split Au 5d."], "values": {"filled_shells": {"Au 5d": {"electrons_per_atom": 9.9, "centre_eV": -4.72, "lower_mark_eV": -5.1, "upper_mark_eV": -4.5}, "Zn 3d": {"electrons_per_atom": 10.0, "centre_eV": -7.4, "lower_mark_eV": -7.5, "upper_mark_eV": -7.3}}, "states_at_the_fermi_level_per_eV_per_atom": 0.75, "mean_states_per_eV_per_atom_in_ranges_from_the_fermi_level": {"−1.5 to 0 eV": 0.51, "−0.3 to 0 eV": 0.79, "0 to 0.3 eV": 0.8, "0 to 1.5 eV": 0.99}, "shares_at_the_fermi_level_percent": {"Sr 4d": 61, "Au 5d": 1, "the rest": 38}, "states_at_the_fermi_level_per_eV_per_atom_of_its_element": {"Sr 4d": 0.76, "Au 5d": 0.041, "Zn 3d": 0.004}}, "structure": {"origin_choice": 2, "cell": {"a": 4.385, "b": 11.245, "c": 7.35}, "sites": [["Sr", "2a", 0.25, 0.25, 0.2168], ["Sr", "4e", 0.25, 0.0628, 0.7413], ["Au", "2b", 0.25, 0.75, 0.1019], ["Zn", "2b", 0.25, 0.75, 0.4567]], "relaxed_in": "r²SCAN", "starting_structure": "a calculated one from the Alexandria database"}, "ground_state": {"method": "r²SCAN", "program": "our DFT code", "energy_above_hull_meV_per_atom": 57, "magnetic_order": "none"}, "notes_on_the_results": {"notes": ["Within 1.5 eV of the Fermi level the density of states, per eV and atom and averaged over about 0.1 eV, is highest (1.28) at +1.05 eV. Within 1.5 eV of the Fermi level it is lowest (0.25) at −0.85 eV."]}, "run_times": {"this_property": ["Our DFT code, r²SCAN single point with density of states, 2 runs (10 atoms, 160 k-points, 810-point k-mesh for the density of states): 30 to 35 s each on 16 vCPUs (AMD EPYC).", "Of these, the runs added for the analysis of the shells (methods run: r²SCAN) used 8.0 vCPU-minutes.", "Of these, the runs added for the analysis of the Fermi level (methods run: r²SCAN) used 9.3 vCPU-minutes.", "A calculation may also rest on runs that weren't added for it."]}}